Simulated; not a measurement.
{"formula": "ScPO4", "space_group": "P6_3mc", "property": "electric field gradients and quadrupole couplings", "method": {"name": "r²SCAN", "program": "dft", "known_error": "In our tests on 74 crystals, 83 quadrupole couplings of various elements lay typically 10% from the measured ones, and within 25% four times in five, though small ones can be far off."}, "notes": ["The gradients are for atoms at rest. Vzz is the tensor's principal value of largest size. A coupling is the size of eQVzz/h, for the isotope's tabulated quadrupole moment Q (Stone, IAEA, INDC(NDS)-0833, 2021). A site's number counts its element's sites in the structure's order.", "The remaining notes are on the crystal's structure and ground state.", "The gap in r²SCAN is typically 20 to 30% too narrow, by our tests."], "structure": {"cell": {"a": 5.696, "c": 9.265}, "sites": [["Sc", "2b", "1/3", "2/3", 0], ["P", "2b", "1/3", "2/3", 0.3759], ["O", "2b", "1/3", "2/3", 0.2108], ["O", "6c", 0.4796, 0.5204, 0.431]], "relaxed_in": "r²SCAN", "starting_structure": "a calculated one from the Open Quantum Materials Database"}, "values": {"sites": {"Sc": {"Vzz_1e21_V_per_m2": 0.157, "asymmetry": 0.0, "Vzz_axis": "along c (towards a neighbouring O)", "isotope": "45Sc", "quadrupole_coupling_size_MHz": 0.835, "highest_NQR_line_MHz": 0.179}, "P": {"Vzz_1e21_V_per_m2": 0.0}, "O1": {"Vzz_1e21_V_per_m2": 9.19, "asymmetry": 0.0, "isotope": "17O", "quadrupole_coupling_size_MHz": 5.69, "highest_NQR_line_MHz": 1.71}, "O2": {"Vzz_1e21_V_per_m2": 9.19, "asymmetry": 0.0, "isotope": "17O", "quadrupole_coupling_size_MHz": 5.69, "highest_NQR_line_MHz": 1.71}}}, "ground_state": {"method": "r²SCAN", "program": "dft", "energy_above_hull_meV_per_atom": 153, "magnetic_order": "none"}, "notes_on_the_results": {"notes": ["At P, Vzz is under 0.005 in size, and is counted as zero.", "The remaining notes are on the crystal's structure and ground state.", "The crystal lies 153 meV per atom above another structure of this formula, a measured one (COD 9001949) in space group I4_1/amd."]}, "run_times": {"this_property": ["r²SCAN single point with electric field gradients (12 atoms, 196 k-points): 13 s on 4 vCPUs (AMD EPYC)."]}}